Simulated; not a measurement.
{"formula": "SrTaO2N", "space_group": "Ima2", "property": "phonon spectrum", "method": {"name": "harmonic phonons by finite displacements in r²SCAN", "program": "Our DFT code for the forces and phonopy 4.13 for the interpolation, with our own scripts for the force constants and sums", "known_error": "In our tests of r²SCAN, 11 of 136 crystals with a measured structure had an imaginary mode, and in 7 crystals whose lowest mode was at 20i to 73i cm⁻¹, VASP's lay within 9 cm⁻¹ of it."}, "notes": ["The force constants are from frozen waves at 5 distinct wavevectors, on a superlattice that is at least 11 Å across.", "The LO–TO splitting is from Born charges and ε∞ found by perturbation theory in our DFT code with r²SCAN.", "The optical frequencies at Γ are without the shift of the longitudinal modes.", "The zone's boundary is listed only where a wave doubles the cell.", "The dispersion's lines are in the reciprocal axes of the conventional cell, and run from Γ up to the wave that doubles the primitive cell. A point with * is interpolated, which is least sure for the lowest branches, and can make a real mode imaginary. At ζ = 0 the longitudinal modes have their shift for that direction.", "A negative frequency is an imaginary one.", "Wavevectors q are in the reciprocal axes of the conventional cell.", "The values leave out spin–orbit coupling.", "The remaining notes are on the crystal's structure and ground state.", "The gap in r²SCAN is typically 20 to 30% too narrow, by our tests.", "With spin–orbit coupling a gap in r²SCAN is usually too narrow, so it needn't be nearer the real one than the gap without."], "caution": "Some of these results are doubtful; see the notes after them.", "structure": {"cell": {"a": 5.714, "b": 5.743, "c": 7.978}, "sites": [["Sr", "4b", 0.25, 0.2473, 0], ["Ta", "4b", 0.25, 0.7335, 0.2466], ["O", "4a", 0, 0, 0.2096], ["O", "4b", 0.25, 0.6975, 0.9895], ["N", "4a", 0, 0, 0.7644]], "relaxed_in": "r²SCAN", "starting_structure": "a calculated one from the Alexandria database"}, "values": {"has_imaginary_modes": true, "most_imaginary_frequency_cm-1": -125, "most_imaginary_at": "Γ", "highest_frequency_cm-1": 1015, "optical_frequencies_at_gamma_cm-1": [-125, 58, 120, 129, 129, 131, 136, 149, 150, 171, 178, 204, 237, 248, 254, 255, 262, 305, 437, 445, 471, 480, 529, 587, 611, 627, 984], "highest_longitudinal_frequency_at_gamma_cm-1": 1015, "frequencies_at_zone_boundary_cm-1": {"q = (0, 0, 1)": [-54, 71, 84, 101, 104, 104, 119, 134, 156, 164, 166, 196, 200, 239, 251, 277, 302, 337, 344, 349, 357, 382, 460, 474, 479, 529, 544, 638, 814, 978], "q = (1/2, 1/2, 0)": [74, 76, 89, 100, 101, 107, 115, 120, 130, 177, 184, 203, 208, 221, 244, 302, 320, 325, 345, 368, 378, 404, 450, 462, 468, 485, 568, 642, 925, 931], "q = (0, 1/2, 1/2)": [75, 85, 97, 103, 113, 119, 132, 164, 172, 177, 196, 197, 205, 211, 212, 241, 243, 275, 347, 376, 388, 414, 447, 492, 498, 553, 603, 643, 777, 1001], "q = (1/2, 0, 1/2)": [80, 80, 104, 104, 120, 120, 152, 152, 180, 180, 198, 198, 226, 226, 245, 245, 255, 255, 373, 373, 393, 393, 455, 455, 524, 524, 618, 618, 934, 934]}, "dispersion_cm-1": {"(ζ, 0, 0)": {"ζ = 0": [0, 0, 0, 58, 117, 127, 129, 131, 136, 149, 150, 171, 178, 204, 237, 248, 253, 255, 262, 305, 402, 437, 445, 471, 480, 529, 587, 611, 882, 984], "ζ = 1/2*": [74, 85, 102, 108, 110, 115, 141, 148, 167, 177, 178, 210, 220, 241, 243, 257, 285, 294, 314, 314, 410, 416, 440, 452, 506, 507, 576, 627, 923, 930], "ζ = 1": [-54, 71, 84, 101, 104, 104, 119, 134, 156, 164, 166, 196, 200, 239, 251, 277, 302, 337, 344, 349, 357, 382, 460, 474, 479, 529, 544, 638, 814, 978]}, "(0, ζ, 0)": {"ζ = 0": [-125, 0, 0, 0, 58, 120, 129, 129, 133, 136, 150, 154, 171, 204, 237, 240, 254, 255, 262, 304, 427, 437, 445, 480, 494, 554, 587, 627, 751, 1015], "ζ = 1/2*": [46, 68, 90, 107, 107, 120, 132, 139, 158, 171, 177, 198, 202, 210, 230, 259, 272, 286, 294, 345, 402, 407, 455, 467, 492, 548, 563, 633, 776, 995], "ζ = 1": [-54, 71, 84, 101, 104, 104, 119, 134, 156, 164, 166, 196, 200, 239, 251, 277, 302, 337, 344, 349, 357, 382, 460, 474, 479, 529, 544, 638, 814, 978]}, "(0, 0, ζ)": {"ζ = 0": [-125, 0, 0, 0, 58, 120, 129, 131, 136, 136, 149, 151, 178, 194, 237, 248, 250, 254, 255, 305, 415, 437, 471, 472, 480, 529, 611, 627, 759, 984], "ζ = 1/2*": [-49, 72, 88, 117, 118, 119, 136, 138, 145, 153, 159, 167, 184, 228, 239, 262, 275, 280, 281, 319, 411, 421, 466, 483, 499, 540, 597, 644, 799, 990], "ζ = 1": [-54, 71, 84, 101, 104, 104, 119, 134, 156, 164, 166, 196, 200, 239, 251, 277, 302, 337, 344, 349, 357, 382, 460, 474, 479, 529, 544, 638, 814, 978]}}, "density_of_states": {"bin_width_cm-1": 100, "percent_of_modes": [9, 30, 19, 11, 13, 6, 4, 1, 2, 4, 0], "percent_imaginary": 0.2}, "mean_frequency_cm-1": null, "zero_point_energy_meV_per_atom": null, "vibrational_entropy_J_per_K_mol_atoms": null, "isochoric_heat_capacity_J_per_K_mol_atoms": null}, "ground_state": {"method": "r²SCAN", "program": "our DFT code", "energy_above_hull_meV_per_atom": 0, "magnetic_order": "none"}, "notes_on_the_results": {"notes": ["There are imaginary modes at 2 of the 5 wavevectors that were calculated. The lowest calculated mode is 125i cm⁻¹ at Γ. It has 58% of its kinetic energy on O, 21% on N and 21% on Ta, and moves the atoms mostly along a. O moves furthest. So the crystal would distort at 0 K, unless zero-point motion prevents it. Heat can make such a structure stable, which harmonic phonons can't show.", "The sums over the modes don't count as values, since they need every mode to be real. With every imaginary mode, which is 0.2% of all, taken as a real one of the same size, the sums over the zone give a mean frequency of 317 cm⁻¹, a zero-point energy of 59.0 meV per atom, and at 298 K an entropy of 23.4 and a heat capacity of 20.0 J/(K·mol of atoms). The lowest gap in the spectrum runs from 644 to 751 cm⁻¹."]}, "run_times": {"this_property": ["Our DFT code, r²SCAN single point, 21 runs (10 atoms, 6×6×6 k-mesh): 25 to 51 s each on 4 vCPUs, summing to 14 min.", "Our DFT code, r²SCAN single point, 58 runs (20 atoms, 108 k-points): 8 to 47 s each on 16 vCPUs, summing to 20 min.", "Our DFT code, r²SCAN DFPT permittivity and Born charges with their ground state (10 atoms, 192 k-points, 9×9×9 k-mesh for the density and further k-points of its own for the field's response): 58 s on 16 vCPUs (Intel Xeon).", "phonopy, phonon spectrum and thermal properties from given force constants (10 atoms): 5 s on 4 vCPUs (AMD EPYC).", "phonopy, phonon density of states from given force constants (10 atoms): 3 s on 4 vCPUs (AMD EPYC).", "phonopy, phonon dispersion from given force constants (10 atoms): 1 s on 4 vCPUs (AMD EPYC).", "Together these used 6.5 vCPU-hours."]}}